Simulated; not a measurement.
{"formula": "Ca3MoO6", "space_group": "P2_1/c", "property": "quasiparticle band gap", "method": {"name": "G₀W₀ from r²SCAN, without phonons or spin–orbit coupling, but for the values that name the coupling", "program": "dft", "known_error": "In our tests on 47 oxides of early transition metals, G₀W₀ from r²SCAN was nearly always too wide: by 0.3 eV on average against ten band gaps, and by 1.2 against 37 edges of absorption. With Ti, V or Cr that is probably partly because our basis is incomplete."}, "notes": ["For the gap with spin–orbit coupling, each band edge is moved as the coupling moves it in r²SCAN.", "Excitons absorb light below this gap: by some tens of meV in a covalent semiconductor, by up to several tenths of an eV in an oxide, and by 1 to 4 eV where molecular ions or separate groups, such as NO₂⁻ or VO₄³⁻, hold them.", "The DFT code gives the quasiparticle levels, and our own scripts extrapolate them in plane waves and k-points and interpolate them onto a denser mesh of k-points.", "Coordinates of k are in the reciprocal axes of the conventional cell."], "caution": "The crystal's structure or ground state is in some doubt; see the notes after the results.", "structure": {"cell": {"a": 5.513, "b": 5.811, "c": 9.677, "beta": 124.51}, "sites": [["Ca", "2a", 0, 0, 0], ["Ca", "4e", 0.2262, 0.0601, 0.7433], ["Mo", "2d", 0.5, 0, 0.5], ["O", "4e", 0.1657, 0.1753, 0.4492], ["O", "4e", 0.2607, 0.725, 0.4279], ["O", "4e", 0.3914, 0.054, 0.2753]], "relaxed_in": "r²SCAN", "starting_structure": "a calculated one from the Alexandria database"}, "values": {"band_gap_eV": 4.27, "gap_type": "indirect", "valence_top_at": "zone-boundary point k = (0.5, 0, 0)", "conduction_bottom_at": "Γ", "least_direct_gap_eV": 4.5, "least_direct_gap_at": "Γ", "numerical_error_eV": 0.07, "quasiparticle_weight_at_valence_top": 0.73, "quasiparticle_weight_at_conduction_bottom": 0.78, "gap_between_the_same_states_in_r²SCAN_eV": 2.78, "gap_between_the_same_states_with_bare_exchange_eV": 13.1, "band_gap_with_spin_orbit_eV": 4.26, "least_direct_gap_with_spin_orbit_eV": 4.49}, "ground_state": {"method": "r²SCAN", "program": "dft", "energy_above_hull_meV_per_atom": 8, "band_gap_eV": 2.78, "magnetic_order": "none"}, "notes_on_the_results": {"notes": ["On 24 k-points, with the screening and the empty bands cut off at 100 eV, G₀W₀'s gap is an unconverged 4.12 eV. Extrapolating the mesh, from 8 and 24 points, changes that by +0.01 eV. Extrapolating the basis, by runs with harder PAW files and cutoffs of up to 260 eV on a coarser mesh, and by a remainder that is fitted to higher cutoffs in small cells, changes it by +0.14 eV. The numerical error is about ±0.07 eV, mostly from the basis.", "Spin–orbit coupling changes r²SCAN's gap by under 0.02 eV.", "The remaining notes are on the crystal's structure and ground state.", "The crystal lies 8 meV per atom above another structure of this formula, one from Alexandria in space group R-3."]}, "run_times": {"this_property": ["G₀W₀@r²SCAN quasiparticle energies with their ground state, 4 runs (20 atoms): from 15 s (2 k-points, 660 bands, 100 eV screening cutoff) to 44 s (2 k-points, 1,309 bands, 165 eV screening cutoff) on 4 vCPUs (AMD EPYC), summing to 2.0 min.", "G₀W₀@r²SCAN quasiparticle energies with their ground state, 2 runs (20 atoms): 32 s (24 k-points, 660 bands, 100 eV screening cutoff) and 40 s (2 k-points, 2,512 bands, 260 eV screening cutoff) on 16 vCPUs (AMD EPYC).", "r²SCAN single point with band energies (20 atoms, 36 k-points, bands at 9 k-points): 12 s on 4 vCPUs (AMD EPYC).", "r²SCAN+SOC single point with band energies (20 atoms, 36 k-points, with a search for the band edges over many further k-points): 15 s on 16 vCPUs (AMD EPYC).", "Together these used 32 vCPU-minutes."]}}